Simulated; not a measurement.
{"formula": "Na4MgGe2S6", "space_group": "C2", "property": "electric field gradients and quadrupole couplings", "method": {"name": "r²SCAN", "program": "dft", "known_error": "In our tests on 74 crystals, 83 quadrupole couplings of various elements lay typically 10% from the measured ones, and within 25% four times in five, though small ones can be far off."}, "notes": ["The gradients are for atoms at rest. Vzz is the tensor's principal value of largest size. A coupling is the size of eQVzz/h, for the isotope's tabulated quadrupole moment Q (Stone, IAEA, INDC(NDS)-0833, 2021). A site's number counts its element's sites in the structure's order.", "The remaining notes are on the crystal's structure and ground state.", "The gap in r²SCAN is typically 20 to 30% too narrow, by our tests."], "values": {"sites": {"Na1": {"Vzz_1e21_V_per_m2": -0.45, "asymmetry": 0.32, "Vzz_axis": "at 37° to its shortest bond (to S)", "isotope": "23Na", "quadrupole_coupling_size_MHz": 1.13, "highest_NQR_line_MHz": 0.575}, "Na2": {"Vzz_1e21_V_per_m2": -0.81, "asymmetry": 0.37, "Vzz_axis": "towards a neighbouring S", "isotope": "23Na", "quadrupole_coupling_size_MHz": 2.04, "highest_NQR_line_MHz": 1.04}, "Na3": {"Vzz_1e21_V_per_m2": 0.77, "asymmetry": 0.13, "Vzz_axis": "towards a neighbouring S", "isotope": "23Na", "quadrupole_coupling_size_MHz": 1.94, "highest_NQR_line_MHz": 0.971}, "Na4": {"Vzz_1e21_V_per_m2": -0.35, "asymmetry": 0.08, "Vzz_axis": "at 42° to its shortest bond (to S)", "isotope": "23Na", "quadrupole_coupling_size_MHz": 0.881, "highest_NQR_line_MHz": 0.441}, "Mg": {"Vzz_1e21_V_per_m2": -0.173, "asymmetry": 0.12, "isotope": "25Mg", "quadrupole_coupling_size_MHz": 0.833, "highest_NQR_line_MHz": 0.249}, "Ge": {"Vzz_1e21_V_per_m2": -6.07, "asymmetry": 0.11, "isotope": "73Ge", "quadrupole_coupling_size_MHz": 28.8, "highest_NQR_line_MHz": 4.79}, "S1": {"Vzz_1e21_V_per_m2": 13.8, "asymmetry": 0.3, "isotope": "33S", "quadrupole_coupling_size_MHz": 23.2, "highest_NQR_line_MHz": 11.8}, "S2": {"Vzz_1e21_V_per_m2": 13.5, "asymmetry": 0.21, "isotope": "33S", "quadrupole_coupling_size_MHz": 22.7, "highest_NQR_line_MHz": 11.5}, "S3": {"Vzz_1e21_V_per_m2": 13.5, "asymmetry": 0.28, "isotope": "33S", "quadrupole_coupling_size_MHz": 22.7, "highest_NQR_line_MHz": 11.5}}}, "structure": {"cell": {"a": 7.443, "b": 11.422, "c": 6.795, "beta": 106.76}, "sites": [["Na", "2a", 0, 0, 0], ["Na", "2a", 0, 0.3159, 0], ["Na", "2a", 0, 0.675, 0], ["Na", "2b", 0, 0.8491, 0.5], ["Mg", "2b", 0, 0.4843, 0.5], ["Ge", "4c", 0.1674, 0.162, 0.5556], ["S", "4c", 0.2224, 0.5059, 0.2551], ["S", "4c", 0.2276, 0.6522, 0.7173], ["S", "4c", 0.2345, 0.3296, 0.7324]], "relaxed_in": "r²SCAN", "starting_structure": "a guess, made by putting other elements into another crystal's structure, and relaxing or resizing it with learned potentials"}, "ground_state": {"method": "r²SCAN", "program": "dft", "energy_above_hull_meV_per_atom": 0, "magnetic_order": "none"}, "run_times": {"this_property": ["r²SCAN single point with electric field gradients (13 atoms, 150 k-points): 18 s on 4 vCPUs (Intel Xeon)."]}}